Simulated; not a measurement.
{"series": "Ions by the loss of Cl from GaMe₃₋ₙClₙ, in the gas", "what_changes": "the number of Me ligands that Cl replaces, n", "about": "These values are gathered from the members' own records, and the series may have further members that aren't given here. A pair of members is compared in the methods that have both. The methods disagree on it if two put it in opposite orders, each by more than any stated margin, and it's otherwise too close to tell if one is within that margin. Signs are counted likewise. A percentage is null where the mean size is within the margin. Agreement between methods doesn't show that they're right.", "quantities": [{"quantity": "the threshold at 0 K of dissociative attachment, with the electron on what is lost, in eV", "methods_and_checks": ["A threshold is the least energy that an electron has to bring for the parts at rest, with no barrier or resonance calculated, and a negative one means that the step gives out energy. Single points in PySCF, in a triple-zeta basis with diffuse functions (quadruple zeta for CCSD(T)), on ωB97X-D3(BJ) structures, with a shared spin–orbit shift and, unless the value is vertical, zero-point energy. A member may never have been made. Each ion has the lowest form that any start reached. Other isomers weren't searched for, and may lie lower. Thresholds of attachment aren't checked against measurements."], "members": [{"member": "e⁻ + GaMe2Cl → GaMe2 + Cl⁻", "ωB97M-V": 1.13, "PBE0-D3(BJ)": 1.14, "r²SCAN-D4": 1.12, "B2GP-PLYP-D3(BJ)": 1.19, "CCSD(T)": 1.21}, {"member": "e⁻ + GaMeCl2 → GaMeCl + Cl⁻", "ωB97M-V": 0.79, "PBE0-D3(BJ)": 0.8, "r²SCAN-D4": 0.77, "B2GP-PLYP-D3(BJ)": 0.85, "CCSD(T)": 0.89}], "agreement": {"margin": 0.05, "all methods": {"on_each_member's_sign": {"agree": 2, "disagree": 0}, "on_each_pair's_order": {"agree": 1, "disagree": 0}}, "PBE0-D3(BJ) against ωB97M-V": {"on_each_member's_sign": {"agree": 2, "disagree": 0}, "on_each_pair's_order": {"agree": 1, "disagree": 0}, "mean_difference": 0.01, "mean_absolute_difference_as_percent_of_the_mean_size": 1.0, "mean_absolute_difference_in_changes_between_members_as_percent_of_their_mean_size": 0.0}, "r²SCAN-D4 against ωB97M-V": {"on_each_member's_sign": {"agree": 2, "disagree": 0}, "on_each_pair's_order": {"agree": 1, "disagree": 0}, "mean_difference": -0.015, "mean_absolute_difference_as_percent_of_the_mean_size": 1.6, "mean_absolute_difference_in_changes_between_members_as_percent_of_their_mean_size": 2.9}, "B2GP-PLYP-D3(BJ) against ωB97M-V": {"on_each_member's_sign": {"agree": 2, "disagree": 0}, "on_each_pair's_order": {"agree": 1, "disagree": 0}, "mean_difference": 0.06, "mean_absolute_difference_as_percent_of_the_mean_size": 6.2, "mean_absolute_difference_in_changes_between_members_as_percent_of_their_mean_size": 0.0}, "CCSD(T) against ωB97M-V": {"on_each_member's_sign": {"agree": 2, "disagree": 0}, "on_each_pair's_order": {"agree": 1, "disagree": 0}, "mean_difference": 0.09, "mean_absolute_difference_as_percent_of_the_mean_size": 9.4, "mean_absolute_difference_in_changes_between_members_as_percent_of_their_mean_size": 5.9}}}, {"quantity": "the threshold at 0 K of dissociative ionisation, in eV", "methods_and_checks": ["A threshold is the least energy that an electron has to bring for the parts at rest, with no barrier or resonance calculated, and a negative one means that the step gives out energy. Single points in PySCF, in a triple-zeta basis with diffuse functions (quadruple zeta for CCSD(T)), on ωB97X-D3(BJ) structures, with a shared spin–orbit shift and, unless the value is vertical, zero-point energy. A member may never have been made. Each ion has the lowest form that any start reached. Other isomers weren't searched for, and may lie lower. The check that follows covers only the members that are marked as within it. On 16 measured thresholds of dissociative ionisation (of halomethanes, three hydrides and three carbonyls), ωB97M-V is off by a mean of 0.25 eV (2.1%), which passes the limit of 3% that was set beforehand, as do its trends."], "members": [{"member": "e⁻ + GaMe2Cl → GaMe2⁺ + Cl + 2 e⁻", "ωB97M-V": 10.6, "PBE0-D3(BJ)": 10.57, "r²SCAN-D4": 10.69, "B2GP-PLYP-D3(BJ)": 10.57, "CCSD(T)": 10.69}, {"member": "e⁻ + GaMeCl2 → GaMeCl⁺ + Cl + 2 e⁻", "ωB97M-V": 11.33, "PBE0-D3(BJ)": 11.32, "r²SCAN-D4": 11.43, "B2GP-PLYP-D3(BJ)": 11.3, "CCSD(T)": 11.4}], "agreement": {"margin": 0.05, "all methods": {"on_each_member's_sign": {"agree": 2, "disagree": 0}, "on_each_pair's_order": {"agree": 1, "disagree": 0}}, "PBE0-D3(BJ) against ωB97M-V": {"on_each_member's_sign": {"agree": 2, "disagree": 0}, "on_each_pair's_order": {"agree": 1, "disagree": 0}, "mean_difference": -0.02, "mean_absolute_difference_as_percent_of_the_mean_size": 0.2, "mean_absolute_difference_in_changes_between_members_as_percent_of_their_mean_size": 2.7}, "r²SCAN-D4 against ωB97M-V": {"on_each_member's_sign": {"agree": 2, "disagree": 0}, "on_each_pair's_order": {"agree": 1, "disagree": 0}, "mean_difference": 0.095, "mean_absolute_difference_as_percent_of_the_mean_size": 0.9, "mean_absolute_difference_in_changes_between_members_as_percent_of_their_mean_size": 1.4}, "B2GP-PLYP-D3(BJ) against ωB97M-V": {"on_each_member's_sign": {"agree": 2, "disagree": 0}, "on_each_pair's_order": {"agree": 1, "disagree": 0}, "mean_difference": -0.03, "mean_absolute_difference_as_percent_of_the_mean_size": 0.3, "mean_absolute_difference_in_changes_between_members_as_percent_of_their_mean_size": 0.0}, "CCSD(T) against ωB97M-V": {"on_each_member's_sign": {"agree": 2, "disagree": 0}, "on_each_pair's_order": {"agree": 1, "disagree": 0}, "mean_difference": 0.08, "mean_absolute_difference_as_percent_of_the_mean_size": 0.7, "mean_absolute_difference_in_changes_between_members_as_percent_of_their_mean_size": 2.7}}}, {"quantity": "the threshold at 0 K of dissociative attachment, with the electron on what remains, in eV", "methods_and_checks": ["A threshold is the least energy that an electron has to bring for the parts at rest, with no barrier or resonance calculated, and a negative one means that the step gives out energy. Single points in PySCF, in a triple-zeta basis with diffuse functions (quadruple zeta for CCSD(T)), on ωB97X-D3(BJ) structures, with a shared spin–orbit shift and, unless the value is vertical, zero-point energy. A member may never have been made. Each ion has the lowest form that any start reached. Other isomers weren't searched for, and may lie lower. Thresholds of attachment aren't checked against measurements."], "members": [{"member": "e⁻ + GaMe2Cl → GaMe2⁻ + Cl", "ωB97M-V": 3.74, "PBE0-D3(BJ)": 3.78, "r²SCAN-D4": 3.8, "B2GP-PLYP-D3(BJ)": 3.77, "CCSD(T)": 3.68}, {"member": "e⁻ + GaMeCl2 → GaMeCl⁻ + Cl", "ωB97M-V": 2.47, "PBE0-D3(BJ)": 2.55, "r²SCAN-D4": 2.59, "B2GP-PLYP-D3(BJ)": 2.53, "CCSD(T)": 2.48}], "agreement": {"margin": 0.05, "all methods": {"on_each_member's_sign": {"agree": 2, "disagree": 0}, "on_each_pair's_order": {"agree": 1, "disagree": 0}}, "PBE0-D3(BJ) against ωB97M-V": {"on_each_member's_sign": {"agree": 2, "disagree": 0}, "on_each_pair's_order": {"agree": 1, "disagree": 0}, "mean_difference": 0.06, "mean_absolute_difference_as_percent_of_the_mean_size": 1.9, "mean_absolute_difference_in_changes_between_members_as_percent_of_their_mean_size": 3.1}, "r²SCAN-D4 against ωB97M-V": {"on_each_member's_sign": {"agree": 2, "disagree": 0}, "on_each_pair's_order": {"agree": 1, "disagree": 0}, "mean_difference": 0.09, "mean_absolute_difference_as_percent_of_the_mean_size": 2.9, "mean_absolute_difference_in_changes_between_members_as_percent_of_their_mean_size": 4.7}, "B2GP-PLYP-D3(BJ) against ωB97M-V": {"on_each_member's_sign": {"agree": 2, "disagree": 0}, "on_each_pair's_order": {"agree": 1, "disagree": 0}, "mean_difference": 0.045, "mean_absolute_difference_as_percent_of_the_mean_size": 1.4, "mean_absolute_difference_in_changes_between_members_as_percent_of_their_mean_size": 2.4}, "CCSD(T) against ωB97M-V": {"on_each_member's_sign": {"agree": 2, "disagree": 0}, "on_each_pair's_order": {"agree": 1, "disagree": 0}, "mean_difference": -0.025, "mean_absolute_difference_as_percent_of_the_mean_size": 1.1, "mean_absolute_difference_in_changes_between_members_as_percent_of_their_mean_size": 5.5}}}]}